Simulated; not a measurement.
{"material": "MoRh₃ on Ge(001)", "family": "metallic compounds on silicon and germanium", "design": {"semiconductor": "Ge", "face": "(001)", "contact": "MoRh3"}, "name": "MoRh₃ on Ge(001)", "semiconductor": "Ge", "semiconductor_face": "(001)", "contact": "MoRh3", "contact_structure": "relaxed from COD 1523677", "contact_space_group": "P6_3/mmc", "spin": "none, so any magnetic order is left out", "terminating_element": null, "segregated_element": null, "method": "Periodic cells of alternating semiconductor and contact, each with two interfaces and its own orientation of the contact, which takes the strain. The learned potential PET-MAD chose each cell's endings and arrangement. Our DFT code then relaxed all but the semiconductor's middle in r²SCAN (PAW, 480 eV). A barrier joins r²SCAN's Fermi level to the bulk's HSE06 band edges through the electrostatic potential in that middle, with spin–orbit coupling in the valence edge. It and the interface energy are means of the cell's two interfaces. The interface energy is against the bulk semiconductor and the strained contact, whose strain energy is the learned potential's, at the chemical potentials given, which are in the middle of any range that is left free, and against the pure element for any added atoms. That with no reservoir has each cell at the potentials that favour it least, of those that the two crystals allow. A relaxation has settled once its forces are under 0.12 eV/Å and the next step promises under 0.03 eV, or once they are under 0.35 eV/Å and two steps have gained under 0.03 eV.", "check_against_measurements": {"summary": "This method failed its comparison with measurements on such contacts. Against published barriers of 12 compound contacts on Si and Ge, half of them sputtered nitrides and most with one reading, it was 0.30 eV off (root mean square). The difference between two contacts was 0.36 eV off, which is worse than the 0.26 eV of predicting none, and had the right sign in only 7 of 18 pairs that differ by 0.2 eV or more. Three of the nitrides, including the worst miss, had an amorphous layer at the interface, which the calculation lacks, but it fails without them too. SiGe and interface energies are unchecked. So these values are this method's, and aren't known to be a real contact's.", "properties": {}}, "known_limit": "In the comparison with measurements, six of the seven contacts on Ge whose electron barriers were calculated under 0.35 eV measure 0.49 to 0.60 eV. So a low calculated electron barrier on Ge, or a high one for holes, is probably not a real contact's.", "notes": ["every interface is clean and at 0 K; the search lets the outer 3 to 4 Å of each crystal mix, which for a reactive metal can take up most or all of the contact, as that may be only 11 Å thick", "the search is short and can miss the lowest arrangement, and the barriers have no image lowering or band bending", "the k-mesh is shifted to leave out the zone's centre, so states at a band's very edge aren't sampled; a negative barrier means that the Fermi level lies in the band, and its size is rough", "VASP supplied the band edges' small steps from the k-mesh to the true extrema, and the spin–orbit shift"], "caution": "Some of these results are doubtful; see the notes after them.", "electron_barrier_eV": 0.65, "hole_barrier_eV": 0.01, "hse06_band_gap_eV": 0.65, "interface_energy_J_per_m2": -0.0, "interface_energy_with_no_reservoir_J_per_m2": 0.26, "values_are": "means over the cells", "cells_without_a_result": 0, "barrier_standard_error_eV": 0.1, "barrier_standard_error_is": "from the 0.14 eV by which such a contact's cells usually scatter", "chemical_potentials_against_the_elements_eV": {"Ge": 0.0, "Mo": -0.52, "Rh": -0.17}, "cells": [{"contact_face": "(10-10)", "contact_strains_percent": [3.9, -1.8], "area_angstrom2": 96.6, "formula": "Ge112Mo24Rh90", "electron_barrier_eV": 0.64, "hole_barrier_eV": 0.01, "interface_energy_J_per_m2": 0.03, "k_mesh": [6, 2, 1], "largest_force_eV_per_angstrom": 0.083, "relaxation_settled": true, "thickest_mixed_layer_angstrom": 2.8, "contact_atoms": 114, "contact_atoms_over_3.6_angstrom_from_the_semiconductors": 65, "structure_from_the_learned_potential": {"lattice_angstrom": [[4.013, 4.013, 0.0], [-12.04, 12.04, 0.0], [2.329, 0.825, 42.388]], "species": ["Mo", "Rh", "Rh", "Mo", "Rh", "Mo", "Mo", "Rh", "Rh", "Rh", "Rh", "Rh", "Rh", "Rh", "Rh", "Rh", "Ge", "Rh", "Rh", "Rh", "Rh", "Ge", "Ge", "Rh", "Ge", "Ge", "Ge", "Ge", "Rh", "Rh", "Rh", "Ge", "Ge", "Rh", "Ge", "Ge", "Ge", "Rh", "Ge", "Ge", "Ge", "Ge", "Ge", "Ge", "Ge", "Ge", "Ge", "Ge", "Ge", "Ge", "Ge", "Ge", "Ge", "Ge", "Ge", "Ge", "Ge", "Ge", "Ge", "Ge", "Ge", "Ge", "Ge", "Ge", "Ge", "Ge", "Ge", "Ge", "Ge", "Ge", "Ge", "Ge", "Ge", "Ge", "Ge", "Ge", "Ge", "Ge", "Ge", "Ge", "Ge", "Ge", "Ge", "Ge", "Ge", "Ge", "Ge", "Ge", "Ge", "Ge", "Ge", "Ge", "Ge", "Ge", "Ge", "Ge", "Ge", "Ge", "Ge", "Ge", "Ge", "Ge", "Ge", "Ge", "Ge", "Ge", "Ge", "Ge", "Ge", "Ge", "Ge", "Ge", "Ge", "Ge", "Ge", "Ge", "Ge", "Ge", "Ge", "Ge", "Ge", "Ge", "Ge", "Ge", "Ge", "Ge", "Ge", "Ge", "Ge", "Rh", "Rh", "Ge", "Rh", "Ge", "Ge", "Ge", "Ge", "Ge", "Rh", "Rh", "Ge", "Rh", "Rh", "Rh", "Ge", "Ge", "Rh", "Rh", "Rh", "Rh", "Rh", "Rh", "Rh", "Rh", "Mo", "Rh", "Mo", "Rh", "Mo", "Rh", "Rh", "Mo", "Mo", "Mo", "Mo", "Mo", "Rh", "Rh", "Rh", "Rh", "Rh", "Rh", "Rh", "Rh", "Rh", "Rh", "Rh", "Rh", "Rh", "Rh", "Rh", "Rh", "Rh", "Rh", "Rh", "Rh", "Rh", "Rh", "Rh", "Rh", "Mo", "Mo", "Mo", "Mo", "Mo", "Mo", "Mo", "Mo", "Rh", "Rh", "Rh", "Rh", "Rh", "Rh", "Rh", "Rh", "Rh", "Rh", "Rh", "Rh", "Rh", "Rh", "Rh", "Rh", "Rh", "Rh", "Rh", "Rh", "Rh", "Rh", "Rh", "Rh", "Mo", "Mo", "Mo", "Mo"], "cartesian_positions_angstrom": [[-3.834, 5.967, -16.286], [-1.846, 7.967, -16.25], [-7.9, 13.934, -16.109], [-9.858, 12.014, -16.078], [-4.814, 10.968, -16.012], [-6.896, 8.917, -16.038], [-0.836, 2.992, -16.061], [1.073, 4.957, -16.026], [-0.324, 0.448, -15.468], [1.579, 2.38, -15.331], [-3.363, 3.494, -15.347], [-9.384, 9.503, -15.27], [-7.372, 11.357, -15.247], [-4.297, 8.395, -15.292], [-6.293, 6.432, -15.282], [-1.451, 5.517, -15.194], [-1.399, 7.868, -13.885], [-3.981, 5.867, -13.746], [-1.666, 1.923, -13.689], [-8.508, 13.401, -13.546], [-7.917, 8.071, -13.495], [2.494, 3.523, -13.416], [-9.24, 11.128, -13.398], [0.187, 4.023, -13.354], [-5.491, 7.798, -13.333], [-6.366, 12.405, -13.254], [-3.524, 9.725, -13.183], [-2.32, 4.134, -13.162], [-11.332, 12.257, -12.939], [-5.93, 10.15, -12.621], [-1.647, 6.175, -12.2], [0.662, 5.891, -11.821], [0.167, 2.209, -11.644], [-1.847, 8.934, -11.654], [-8.089, 9.583, -11.565], [-7.825, 14.411, -11.415], [-4.053, 6.569, -11.259], [-6.19, 7.845, -11.028], [-5.458, 10.082, -10.173], [-9.904, 14.135, -10.075], [-1.753, 2.035, -9.983], [-9.908, 9.995, -9.945], [-2.08, 6.057, -9.849], [-3.024, 9.948, -9.786], [-9.94, 12.096, -8.628], [-6.016, 11.962, -8.588], [2.069, 4.044, -8.56], [-2.01, 8.075, -8.508], [-1.991, 3.998, -8.534], [-6.083, 8.015, -8.521], [-11.966, 12.055, -7.154], [-8.001, 12.035, -7.132], [0.037, 4.036, -7.129], [-4.048, 7.98, -7.106], [-3.996, 4.038, -7.098], [-4.056, 12.06, -7.1], [-8.037, 10.043, -5.676], [-8.007, 14.058, -5.705], [-4.014, 6.015, -5.655], [-4.024, 10.023, -5.694], [0.016, 2.016, -5.7], [-0.003, 6.028, -5.686], [-2.007, 10.033, -4.257], [-6.02, 10.033, -4.257], [2.007, 6.02, -4.257], [-2.007, 6.02, -4.257], [-6.02, 14.047, -4.257], [2.007, 2.007, -4.257], [-6.02, 8.027, -2.838], [-6.02, 12.04, -2.838], [-2.007, 4.013, -2.838], [-2.007, 8.027, -2.838], [-10.033, 12.04, -2.838], [2.007, 4.013, -2.838], [0.0, 8.027, -1.419], [-4.013, 8.027, -1.419], [4.013, 4.013, -1.419], [0.0, 4.013, -1.419], [-4.013, 12.04, -1.419], [-8.027, 12.04, -1.419], [-4.013, 6.02, 0.0], [-4.013, 10.033, 0.0], [0.0, 2.007, 0.0], [0.0, 6.02, 0.0], [-8.027, 10.033, 0.0], [-8.027, 14.047, 0.0], [2.007, 6.02, 1.419], [-2.007, 6.02, 1.419], [-6.02, 14.047, 1.419], [2.007, 2.007, 1.419], [-2.007, 10.033, 1.419], [-6.02, 10.033, 1.419], [-2.007, 4.013, 2.838], [-2.007, 8.027, 2.838], [-10.033, 12.04, 2.838], [2.007, 4.013, 2.838], [-6.02, 8.027, 2.838], [-6.02, 12.04, 2.838], [4.013, 4.013, 4.257], [0.0, 4.013, 4.257], [-4.013, 12.04, 4.257], [-8.027, 12.04, 4.257], [0.0, 8.027, 4.257], [-4.013, 8.027, 4.257], [-0.03, 2.003, 5.671], [0.004, 6.011, 5.736], [-8.005, 10.036, 5.631], [-8.078, 14.063, 5.739], [-4.015, 6.016, 5.646], [-3.972, 10.03, 5.691], [-6.018, 9.978, 7.049], [-9.977, 10.12, 7.059], [-2.073, 6.002, 7.114], [-1.941, 9.995, 7.128], [-1.963, 1.971, 7.184], [1.878, 2.039, 7.192], [-5.97, 12.05, 8.332], [-5.855, 8.008, 8.518], [-2.004, 7.989, 8.569], [-2.033, 4.012, 8.581], [-10.113, 12.04, 8.628], [1.904, 4.023, 8.729], [-7.985, 12.867, 9.588], [-3.933, 11.823, 9.782], [-0.024, 7.367, 9.932], [-8.097, 15.375, 10.042], [-3.921, 8.257, 10.089], [-0.164, 4.719, 10.111], [-7.866, 10.087, 10.835], [-6.215, 11.829, 10.962], [-3.886, 10.204, 11.618], [-3.345, 4.724, 12.084], [-3.721, 7.233, 12.273], [-9.706, 10.943, 12.352], [-6.078, 7.578, 12.418], [-1.318, 6.632, 12.387], [-0.485, 1.809, 12.422], [-7.708, 12.979, 12.499], [-8.105, 15.438, 12.507], [-0.818, 4.251, 12.509], [1.542, 3.779, 12.64], [-10.104, 13.332, 12.922], [-8.203, 8.866, 12.969], [1.142, 6.353, 12.903], [-5.766, 10.853, 13.115], [-2.395, 9.054, 13.232], [-6.487, 13.835, 14.5], [-5.721, 8.804, 14.498], [-0.566, 7.898, 14.439], [-2.531, 5.704, 14.461], [-8.506, 11.696, 14.526], [-3.527, 10.789, 14.622], [2.601, 4.77, 14.63], [0.436, 2.787, 14.65], [-10.97, 12.329, 15.323], [0.019, 5.351, 15.261], [-2.065, 3.246, 15.288], [-9.025, 14.257, 15.306], [-4.981, 6.336, 15.354], [-3.158, 8.195, 15.368], [-6.037, 11.324, 15.471], [-8.065, 9.298, 15.511], [-1.536, 6.76, 16.814], [-4.559, 9.764, 16.916], [-7.555, 12.82, 16.908], [1.499, 3.784, 16.88], [-3.535, 4.758, 16.867], [-6.542, 7.775, 16.957], [-9.564, 10.808, 16.966], [-0.513, 1.769, 16.951], [-2.046, 9.256, 17.63], [-5.049, 12.298, 17.739], [-8.064, 15.296, 17.67], [0.976, 6.272, 17.636], [-4.054, 7.249, 17.695], [-7.04, 10.307, 17.748], [-10.04, 13.322, 17.67], [-1.0, 4.299, 17.628], [-0.538, 7.766, 19.22], [-3.55, 10.765, 19.28], [-6.565, 13.797, 19.292], [2.475, 4.764, 19.259], [-2.514, 5.781, 19.23], [-5.53, 8.788, 19.297], [-8.54, 11.823, 19.293], [0.497, 2.79, 19.255], [-5.047, 6.263, 20.012], [-8.054, 9.287, 20.061], [-11.057, 12.307, 20.016], [-2.026, 3.267, 19.984], [-3.034, 8.284, 20.037], [-6.047, 11.294, 20.1], [-9.051, 14.316, 20.057], [-0.023, 5.274, 20.016], [-3.534, 4.77, 21.539], [-6.556, 7.779, 21.616], [-9.556, 10.798, 21.616], [-0.52, 1.765, 21.586], [-1.529, 6.777, 21.576], [-4.545, 9.788, 21.65], [-7.551, 12.797, 21.648], [1.48, 3.766, 21.621], [-4.059, 7.275, 22.356], [-7.062, 10.276, 22.415], [-10.072, 13.287, 22.382], [-1.03, 4.252, 22.353], [-2.029, 9.309, 22.36], [-5.031, 12.304, 22.408], [-8.04, 15.318, 22.365], [0.999, 6.285, 22.339], [-2.536, 5.771, 23.892], [-5.551, 8.784, 24.013], [-8.576, 11.776, 24.0], [0.461, 2.747, 23.986], [-0.51, 7.799, 23.878], [-3.522, 10.816, 24.008], [-6.543, 13.797, 23.977], [2.504, 4.792, 23.95], [-3.031, 8.3, 24.682], [-6.05, 11.283, 24.747], [-9.053, 14.326, 24.677], [0.008, 5.282, 24.687], [-5.049, 6.305, 24.735], [-8.059, 9.272, 24.822], [-11.094, 12.279, 24.782], [-2.03, 3.245, 24.734]]}, "structure_relaxed_in_r2scan": {"lattice_angstrom": [[4.013, 4.013, 0.0], [-12.04, 12.04, 0.0], [2.336, 0.803, 42.314]], "species": ["Mo", "Rh", "Rh", "Mo", "Rh", "Mo", "Mo", "Rh", "Rh", "Rh", "Rh", "Rh", "Rh", "Rh", "Rh", "Rh", "Ge", "Rh", "Rh", "Rh", "Rh", "Ge", "Ge", "Rh", "Ge", "Ge", "Ge", "Ge", "Rh", "Rh", "Rh", "Ge", "Ge", "Rh", "Ge", "Ge", "Ge", "Rh", "Ge", "Ge", "Ge", "Ge", "Ge", "Ge", "Ge", "Ge", "Ge", "Ge", "Ge", "Ge", "Ge", "Ge", "Ge", "Ge", "Ge", "Ge", "Ge", "Ge", "Ge", "Ge", "Ge", "Ge", "Ge", "Ge", "Ge", "Ge", "Ge", "Ge", "Ge", "Ge", "Ge", "Ge", "Ge", "Ge", "Ge", "Ge", "Ge", "Ge", "Ge", "Ge", "Ge", "Ge", "Ge", "Ge", "Ge", "Ge", "Ge", "Ge", "Ge", "Ge", "Ge", "Ge", "Ge", "Ge", "Ge", "Ge", "Ge", "Ge", "Ge", "Ge", "Ge", "Ge", "Ge", "Ge", "Ge", "Ge", "Ge", "Ge", "Ge", "Ge", "Ge", "Ge", "Ge", "Ge", "Ge", "Ge", "Ge", "Ge", "Ge", "Ge", "Ge", "Ge", "Ge", "Ge", "Ge", "Ge", "Ge", "Ge", "Ge", "Rh", "Rh", "Ge", "Rh", "Ge", "Ge", "Ge", "Ge", "Ge", "Rh", "Rh", "Ge", "Rh", "Rh", "Rh", "Ge", "Ge", "Rh", "Rh", "Rh", "Rh", "Rh", "Rh", "Rh", "Rh", "Mo", "Rh", "Mo", "Rh", "Mo", "Rh", "Rh", "Mo", "Mo", "Mo", "Mo", "Mo", "Rh", "Rh", "Rh", "Rh", "Rh", "Rh", "Rh", "Rh", "Rh", "Rh", "Rh", "Rh", "Rh", "Rh", "Rh", "Rh", "Rh", "Rh", "Rh", "Rh", "Rh", "Rh", "Rh", "Rh", "Mo", "Mo", "Mo", "Mo", "Mo", "Mo", "Mo", "Mo", "Rh", "Rh", "Rh", "Rh", "Rh", "Rh", "Rh", "Rh", "Rh", "Rh", "Rh", "Rh", "Rh", "Rh", "Rh", "Rh", "Rh", "Rh", "Rh", "Rh", "Rh", "Rh", "Rh", "Rh", "Mo", "Mo", "Mo", "Mo"], "cartesian_positions_angstrom": [[-3.815, 6.002, -16.274], [-1.844, 7.992, -16.212], [-7.871, 13.966, -16.03], [-9.872, 12.054, -16.056], [-4.81, 10.986, -15.969], [-6.88, 8.943, -16.012], [-0.84, 3.002, -16.039], [1.081, 4.998, -15.982], [-0.336, 0.484, -15.431], [1.579, 2.424, -15.324], [-3.349, 3.515, -15.333], [-9.348, 9.516, -15.24], [-7.364, 11.355, -15.214], [-4.311, 8.422, -15.228], [-6.288, 6.477, -15.256], [-1.452, 5.523, -15.182], [-1.384, 7.824, -13.86], [-3.999, 5.841, -13.768], [-1.678, 1.933, -13.666], [-8.581, 13.372, -13.58], [-7.915, 8.109, -13.43], [2.472, 3.524, -13.376], [-9.27, 11.108, -13.367], [0.162, 4.034, -13.344], [-5.475, 7.757, -13.271], [-6.393, 12.426, -13.244], [-3.498, 9.746, -13.16], [-2.328, 4.138, -13.128], [-11.354, 12.266, -12.909], [-5.921, 10.143, -12.689], [-1.686, 6.171, -12.162], [0.619, 5.876, -11.789], [0.145, 2.203, -11.606], [-1.871, 8.89, -11.612], [-8.057, 9.572, -11.492], [-7.83, 14.378, -11.438], [-4.08, 6.575, -11.206], [-6.206, 7.908, -11.02], [-5.388, 10.068, -10.164], [-9.912, 14.096, -10.068], [-1.783, 2.001, -9.959], [-9.948, 10.0, -9.92], [-2.17, 5.982, -9.796], [-2.962, 9.96, -9.69], [-9.964, 12.087, -8.595], [-6.016, 11.946, -8.581], [2.073, 4.005, -8.543], [-2.02, 7.999, -8.484], [-1.984, 3.946, -8.492], [-6.094, 7.948, -8.474], [-11.981, 12.04, -7.132], [-8.005, 12.032, -7.127], [0.047, 4.018, -7.111], [-4.053, 7.991, -7.08], [-4.002, 4.028, -7.083], [-4.071, 12.083, -7.076], [-8.04, 10.057, -5.663], [-8.005, 14.049, -5.698], [-4.012, 6.01, -5.651], [-4.024, 10.038, -5.689], [0.017, 2.004, -5.69], [-0.006, 6.017, -5.681], [-2.007, 10.033, -4.257], [-6.02, 10.033, -4.257], [2.007, 6.02, -4.257], [-2.007, 6.02, -4.257], [-6.02, 14.047, -4.257], [2.007, 2.007, -4.257], [-6.02, 8.027, -2.838], [-6.02, 12.04, -2.838], [-2.007, 4.013, -2.838], [-2.007, 8.027, -2.838], [-10.033, 12.04, -2.838], [2.007, 4.013, -2.838], [0.0, 8.027, -1.419], [-4.013, 8.027, -1.419], [4.013, 4.013, -1.419], [0.0, 4.013, -1.419], [-4.013, 12.04, -1.419], [-8.027, 12.04, -1.419], [-4.013, 6.02, 0.0], [-4.013, 10.033, 0.0], [0.0, 2.007, 0.0], [0.0, 6.02, 0.0], [-8.027, 10.033, 0.0], [-8.027, 14.047, 0.0], [2.007, 6.02, 1.419], [-2.007, 6.02, 1.419], [-6.02, 14.047, 1.419], [2.007, 2.007, 1.419], [-2.007, 10.033, 1.419], [-6.02, 10.033, 1.419], [-2.007, 4.013, 2.838], [-2.007, 8.027, 2.838], [-10.033, 12.04, 2.838], [2.007, 4.013, 2.838], [-6.02, 8.027, 2.838], [-6.02, 12.04, 2.838], [4.013, 4.013, 4.257], [0.0, 4.013, 4.257], [-4.013, 12.04, 4.257], [-8.027, 12.04, 4.257], [0.0, 8.027, 4.257], [-4.013, 8.027, 4.257], [-0.03, 2.002, 5.67], [0.002, 6.013, 5.738], [-8.021, 10.038, 5.621], [-8.077, 14.062, 5.736], [-4.014, 6.02, 5.642], [-3.997, 10.03, 5.685], [-6.049, 9.985, 7.044], [-9.985, 10.133, 7.054], [-2.074, 6.005, 7.113], [-1.963, 10.004, 7.091], [-1.969, 1.981, 7.182], [1.885, 2.045, 7.181], [-5.978, 12.059, 8.32], [-5.907, 8.01, 8.493], [-1.998, 8.019, 8.54], [-2.037, 4.016, 8.586], [-10.112, 12.039, 8.632], [1.897, 4.03, 8.716], [-7.993, 12.89, 9.579], [-3.952, 11.769, 9.808], [-0.043, 7.367, 9.929], [-8.103, 15.386, 10.021], [-3.964, 8.257, 10.007], [-0.163, 4.725, 10.105], [-8.016, 10.109, 10.813], [-6.257, 11.786, 10.914], [-3.963, 10.108, 11.649], [-3.329, 4.695, 12.113], [-3.797, 7.162, 12.138], [-9.72, 10.974, 12.343], [-6.141, 7.478, 12.37], [-1.337, 6.643, 12.377], [-0.478, 1.824, 12.443], [-7.683, 12.987, 12.501], [-8.113, 15.458, 12.501], [-0.827, 4.251, 12.567], [1.535, 3.795, 12.581], [-10.072, 13.349, 12.928], [-8.188, 8.815, 12.96], [1.132, 6.342, 12.92], [-5.886, 10.824, 13.083], [-2.508, 8.902, 13.238], [-6.439, 13.839, 14.474], [-5.661, 8.756, 14.418], [-0.58, 7.911, 14.443], [-2.544, 5.724, 14.439], [-8.486, 11.711, 14.518], [-3.462, 10.768, 14.584], [2.586, 4.755, 14.617], [0.483, 2.806, 14.64], [-10.966, 12.328, 15.299], [0.007, 5.363, 15.228], [-2.037, 3.256, 15.27], [-8.985, 14.255, 15.26], [-4.973, 6.307, 15.383], [-3.131, 8.208, 15.414], [-5.98, 11.299, 15.43], [-8.026, 9.305, 15.472], [-1.509, 6.756, 16.812], [-4.534, 9.784, 16.908], [-7.52, 12.817, 16.873], [1.519, 3.782, 16.864], [-3.513, 4.757, 16.85], [-6.519, 7.79, 16.921], [-9.541, 10.807, 16.914], [-0.493, 1.765, 16.914], [-2.023, 9.274, 17.639], [-5.009, 12.324, 17.691], [-8.037, 15.3, 17.633], [1.007, 6.277, 17.608], [-4.046, 7.24, 17.673], [-7.024, 10.307, 17.712], [-10.017, 13.316, 17.63], [-0.988, 4.286, 17.6], [-0.52, 7.76, 19.208], [-3.532, 10.784, 19.273], [-6.542, 13.796, 19.274], [2.499, 4.764, 19.242], [-2.491, 5.785, 19.22], [-5.518, 8.788, 19.286], [-8.522, 11.819, 19.274], [0.518, 2.785, 19.238], [-5.024, 6.262, 19.987], [-8.033, 9.299, 20.035], [-11.036, 12.307, 19.986], [-2.007, 3.269, 19.952], [-3.018, 8.287, 20.019], [-6.031, 11.298, 20.072], [-9.029, 14.311, 20.026], [-0.0, 5.272, 19.985], [-3.512, 4.771, 21.515], [-6.535, 7.782, 21.594], [-9.538, 10.806, 21.584], [-0.503, 1.766, 21.553], [-1.51, 6.784, 21.548], [-4.532, 9.796, 21.626], [-7.528, 12.795, 21.621], [1.505, 3.77, 21.586], [-4.044, 7.275, 22.317], [-7.051, 10.274, 22.384], [-10.052, 13.293, 22.333], [-1.015, 4.261, 22.298], [-2.015, 9.311, 22.317], [-5.008, 12.317, 22.369], [-8.017, 15.317, 22.325], [1.014, 6.286, 22.288], [-2.496, 5.792, 23.866], [-5.537, 8.786, 23.986], [-8.551, 11.789, 23.976], [0.478, 2.751, 23.942], [-0.505, 7.791, 23.839], [-3.517, 10.806, 23.982], [-6.524, 13.793, 23.965], [2.524, 4.791, 23.92], [-3.015, 8.3, 24.655], [-6.032, 11.285, 24.72], [-9.043, 14.328, 24.636], [0.021, 5.287, 24.649], [-5.033, 6.295, 24.708], [-8.047, 9.273, 24.786], [-11.071, 12.283, 24.738], [-2.016, 3.245, 24.694]]}}, {"contact_face": "(10-10)", "contact_strains_percent": [5.9, -3.7], "area_angstrom2": 96.6, "formula": "Ge95Mo24Rh91", "electron_barrier_eV": 0.65, "hole_barrier_eV": 0.0, "interface_energy_J_per_m2": -0.03, "rough_electron_barriers_at_the_semiconductors_upper_and_lower_faces_from_the_field_in_its_middle_eV": [0.59, 0.71], "depth_of_the_deepest_atom_whose_bonding_differs_from_the_bulks_angstrom": 5.7, "k_mesh": [4, 4, 1], "largest_force_eV_per_angstrom": 0.085, "relaxation_settled": true, "thickest_mixed_layer_angstrom": 2.2, "contact_atoms": 115, "contact_atoms_over_3.6_angstrom_from_the_semiconductors": 69, "structure_from_the_learned_potential": {"lattice_angstrom": [[4.013, 8.027, 0.0], [-8.027, 8.027, 0.0], [0.049, 1.785, 38.429]], "species": ["Rh", "Rh", "Mo", "Rh", "Rh", "Mo", "Mo", "Mo", "Rh", "Rh", "Rh", "Rh", "Rh", "Rh", "Rh", "Rh", "Ge", "Rh", "Rh", "Rh", "Rh", "Rh", "Rh", "Rh", "Ge", "Ge", "Ge", "Ge", "Ge", "Ge", "Rh", "Rh", "Ge", "Ge", "Ge", "Ge", "Ge", "Ge", "Ge", "Ge", "Ge", "Ge", "Ge", "Ge", "Ge", "Ge", "Ge", "Ge", "Ge", "Ge", "Ge", "Ge", "Ge", "Ge", "Ge", "Ge", "Ge", "Ge", "Ge", "Ge", "Ge", "Ge", "Ge", "Ge", "Ge", "Ge", "Ge", "Ge", "Ge", "Ge", "Ge", "Ge", "Ge", "Ge", "Ge", "Ge", "Ge", "Ge", "Ge", "Ge", "Ge", "Ge", "Ge", "Ge", "Ge", "Ge", "Ge", "Ge", "Ge", "Ge", "Ge", "Ge", "Ge", "Ge", "Ge", "Ge", "Ge", "Ge", "Ge", "Ge", "Ge", "Ge", "Ge", "Ge", "Ge", "Ge", "Ge", "Ge", "Ge", "Ge", "Ge", "Ge", "Rh", "Ge", "Rh", "Rh", "Rh", "Ge", "Ge", "Ge", "Ge", "Ge", "Rh", "Rh", "Rh", "Rh", "Rh", "Rh", "Ge", "Ge", "Rh", "Rh", "Rh", "Rh", "Rh", "Rh", "Rh", "Rh", "Mo", "Mo", "Rh", "Rh", "Rh", "Rh", "Mo", "Mo", "Rh", "Rh", "Rh", "Rh", "Mo", "Mo", "Mo", "Mo", "Rh", "Rh", "Rh", "Rh", "Rh", "Rh", "Rh", "Rh", "Rh", "Rh", "Rh", "Rh", "Rh", "Rh", "Rh", "Rh", "Mo", "Mo", "Mo", "Mo", "Rh", "Rh", "Rh", "Rh", "Rh", "Rh", "Rh", "Rh", "Mo", "Mo", "Mo", "Mo", "Rh", "Rh", "Rh", "Rh", "Rh", "Rh", "Rh", "Rh", "Rh", "Rh", "Rh", "Rh", "Rh", "Rh", "Rh", "Rh", "Mo", "Mo", "Mo", "Mo", "Rh", "Rh", "Rh", "Rh"], "cartesian_positions_angstrom": [[-4.589, 9.172, -14.585], [-2.609, 13.157, -14.564], [-2.093, 8.084, -14.595], [0.364, 7.086, -14.547], [-1.61, 3.106, -14.513], [2.886, 6.175, -14.531], [-0.098, 12.123, -14.5], [0.944, 2.109, -14.491], [0.127, 9.622, -13.858], [-4.826, 11.793, -13.815], [-6.802, 7.622, -13.799], [0.614, 4.518, -13.789], [-4.379, 6.617, -13.745], [-2.388, 10.604, -13.763], [2.695, 8.64, -13.688], [-1.881, 5.61, -13.63], [-3.542, 8.52, -12.243], [1.506, 6.541, -12.2], [-5.642, 9.82, -12.182], [-1.506, 12.669, -12.184], [-2.84, 3.419, -12.086], [-1.147, 7.829, -12.098], [-3.95, 13.881, -11.804], [-0.201, 2.67, -11.754], [-7.746, 8.338, -11.731], [1.151, 8.834, -11.738], [-0.395, 5.158, -11.613], [-3.844, 11.469, -11.625], [-0.944, 10.41, -11.589], [-3.477, 5.731, -11.48], [-5.512, 7.257, -11.22], [-2.674, 9.823, -10.188], [2.373, 6.116, -10.014], [-6.453, 10.417, -9.994], [-1.703, 2.187, -9.92], [-2.435, 13.569, -9.912], [-1.79, 6.042, -9.748], [-5.921, 8.182, -8.824], [-1.894, 8.189, -8.591], [2.183, 8.112, -8.548], [-2.205, 11.595, -8.521], [1.961, 4.226, -8.459], [-2.081, 4.038, -8.374], [-3.98, 8.045, -7.229], [-7.85, 8.022, -7.174], [0.103, 8.08, -7.155], [-0.156, 12.007, -7.113], [-0.031, 4.062, -7.026], [-4.089, 11.997, -7.026], [0.031, 1.989, -5.689], [0.005, 6.088, -5.671], [0.008, 10.036, -5.67], [-4.047, 6.044, -5.736], [-4.038, 9.974, -5.672], [-3.994, 14.06, -5.691], [-6.02, 6.02, -4.257], [-6.02, 10.033, -4.257], [2.007, 6.02, -4.257], [-2.007, 2.007, -4.257], [-2.007, 6.02, -4.257], [-2.007, 10.033, -4.257], [-6.02, 8.027, -2.838], [-6.02, 12.04, -2.838], [2.007, 8.027, -2.838], [-2.007, 4.013, -2.838], [-2.007, 8.027, -2.838], [-2.007, 12.04, -2.838], [-4.013, 4.013, -1.419], [-4.013, 8.027, -1.419], [-4.013, 12.04, -1.419], [-8.027, 8.027, -1.419], [0.0, 4.013, -1.419], [0.0, 8.027, -1.419], [-4.013, 6.02, 0.0], [-4.013, 10.033, 0.0], [-4.013, 14.047, 0.0], [0.0, 2.007, 0.0], [0.0, 6.02, 0.0], [0.0, 10.033, 0.0], [-2.007, 2.007, 1.419], [-2.007, 6.02, 1.419], [-2.007, 10.033, 1.419], [-6.02, 6.02, 1.419], [-6.02, 10.033, 1.419], [2.007, 6.02, 1.419], [-2.007, 4.013, 2.838], [-2.007, 8.027, 2.838], [-2.007, 12.04, 2.838], [-6.02, 8.027, 2.838], [-6.02, 12.04, 2.838], [2.007, 8.027, 2.838], [-8.027, 8.027, 4.257], [0.0, 4.013, 4.257], [0.0, 8.027, 4.257], [-4.013, 4.013, 4.257], [-4.013, 8.027, 4.257], [-4.013, 12.04, 4.257], [0.023, 2.011, 5.71], [0.005, 6.01, 5.691], [0.076, 10.009, 5.695], [-4.145, 6.017, 5.646], [-4.031, 10.057, 5.679], [-4.058, 14.044, 5.705], [-1.979, 10.068, 7.03], [-2.111, 5.956, 6.988], [-6.0, 10.317, 7.135], [-6.09, 6.13, 7.172], [2.058, 9.814, 7.179], [1.993, 6.028, 7.212], [-2.504, 7.917, 8.408], [-1.567, 12.116, 8.45], [-5.836, 8.242, 8.49], [-0.182, 5.733, 8.562], [-2.104, 3.883, 8.549], [-5.748, 12.162, 8.75], [1.681, 7.937, 8.687], [-2.013, 9.959, 9.647], [0.316, 3.739, 9.927], [3.597, 8.129, 9.93], [-4.307, 10.76, 9.961], [0.271, 9.268, 10.026], [-3.931, 6.018, 10.242], [0.108, 11.715, 10.223], [-4.2, 8.339, 10.292], [-6.658, 9.525, 10.482], [-1.484, 2.32, 10.504], [-1.667, 7.285, 10.649], [-2.484, 12.51, 10.705], [-4.749, 13.494, 10.706], [0.631, 6.443, 10.755], [1.672, 8.386, 12.11], [-3.798, 15.379, 12.13], [-5.81, 11.441, 12.115], [-0.315, 4.439, 12.169], [-5.303, 6.484, 12.191], [-0.85, 9.401, 12.19], [-3.292, 10.409, 12.188], [-2.805, 5.32, 12.246], [-5.572, 8.942, 12.894], [-2.574, 2.858, 12.91], [-3.062, 7.908, 12.922], [-1.055, 11.927, 12.931], [-0.063, 1.877, 12.898], [1.955, 5.897, 12.915], [-3.524, 12.919, 13.071], [-0.623, 6.91, 13.083], [-4.59, 10.916, 14.483], [-6.577, 6.927, 14.526], [0.455, 8.914, 14.485], [-1.565, 4.88, 14.557], [-2.07, 9.917, 14.498], [-4.078, 5.904, 14.45], [2.964, 7.91, 14.41], [0.929, 3.891, 14.412], [-2.315, 12.422, 15.313], [-4.336, 8.398, 15.293], [-1.321, 2.361, 15.266], [0.686, 6.379, 15.309], [0.2, 11.435, 15.297], [-1.822, 7.413, 15.321], [-6.826, 9.44, 15.268], [-4.828, 13.452, 15.309], [-0.794, 9.427, 16.834], [-2.816, 5.404, 16.863], [-3.811, 15.457, 16.835], [-5.824, 11.433, 16.834], [-3.336, 10.402, 16.833], [-5.331, 6.398, 16.86], [1.69, 8.395, 16.831], [-0.32, 4.373, 16.847], [-1.05, 11.921, 17.662], [-3.084, 7.907, 17.664], [-0.06, 1.889, 17.651], [1.944, 5.902, 17.662], [-2.562, 2.884, 17.637], [-0.565, 6.903, 17.648], [-5.584, 8.917, 17.638], [-3.572, 12.928, 17.638], [-2.062, 9.908, 19.182], [-4.07, 5.898, 19.208], [2.947, 7.912, 19.19], [0.945, 3.898, 19.194], [0.444, 8.907, 19.17], [-1.564, 4.895, 19.191], [-6.588, 6.907, 19.181], [-4.58, 10.922, 19.172], [0.186, 11.398, 19.999], [-1.831, 7.388, 19.997], [-6.842, 9.407, 19.992], [-4.835, 13.419, 19.987], [-1.296, 2.403, 19.998], [0.692, 6.42, 20.001], [-4.312, 8.423, 19.993], [-2.307, 12.435, 19.976], [1.703, 8.431, 21.548], [-0.301, 4.413, 21.552], [-5.323, 6.417, 21.532], [-3.311, 10.426, 21.514], [-0.834, 9.388, 21.536], [-2.827, 5.376, 21.557], [-3.835, 15.429, 21.527], [-5.838, 11.413, 21.531], [-2.553, 2.884, 22.37], [-0.579, 6.888, 22.41], [-5.555, 8.921, 22.341], [-3.567, 12.948, 22.364], [-0.045, 1.899, 22.349], [1.937, 5.908, 22.308], [-3.079, 7.891, 22.359], [-1.082, 11.918, 22.299]]}, "structure_relaxed_in_r2scan": {"lattice_angstrom": [[4.013, 8.027, 0.0], [-8.027, 8.027, 0.0], [0.049, 1.812, 38.389]], "species": ["Rh", "Rh", "Mo", "Rh", "Rh", "Mo", "Mo", "Mo", "Rh", "Rh", "Rh", "Rh", "Rh", "Rh", "Rh", "Rh", "Ge", "Rh", "Rh", "Rh", "Rh", "Rh", "Rh", "Rh", "Ge", "Ge", "Ge", "Ge", "Ge", "Ge", "Rh", "Rh", "Ge", "Ge", "Ge", "Ge", "Ge", "Ge", "Ge", "Ge", "Ge", "Ge", "Ge", "Ge", "Ge", "Ge", "Ge", "Ge", "Ge", "Ge", "Ge", "Ge", "Ge", "Ge", "Ge", "Ge", "Ge", "Ge", "Ge", "Ge", "Ge", "Ge", "Ge", "Ge", "Ge", "Ge", "Ge", "Ge", "Ge", "Ge", "Ge", "Ge", "Ge", "Ge", "Ge", "Ge", "Ge", "Ge", "Ge", "Ge", "Ge", "Ge", "Ge", "Ge", "Ge", "Ge", "Ge", "Ge", "Ge", "Ge", "Ge", "Ge", "Ge", "Ge", "Ge", "Ge", "Ge", "Ge", "Ge", "Ge", "Ge", "Ge", "Ge", "Ge", "Ge", "Ge", "Ge", "Ge", "Ge", "Ge", "Ge", "Ge", "Rh", "Ge", "Rh", "Rh", "Rh", "Ge", "Ge", "Ge", "Ge", "Ge", "Rh", "Rh", "Rh", "Rh", "Rh", "Rh", "Ge", "Ge", "Rh", "Rh", "Rh", "Rh", "Rh", "Rh", "Rh", "Rh", "Mo", "Mo", "Rh", "Rh", "Rh", "Rh", "Mo", "Mo", "Rh", "Rh", "Rh", "Rh", "Mo", "Mo", "Mo", "Mo", "Rh", "Rh", "Rh", "Rh", "Rh", "Rh", "Rh", "Rh", "Rh", "Rh", "Rh", "Rh", "Rh", "Rh", "Rh", "Rh", "Mo", "Mo", "Mo", "Mo", "Rh", "Rh", "Rh", "Rh", "Rh", "Rh", "Rh", "Rh", "Mo", "Mo", "Mo", "Mo", "Rh", "Rh", "Rh", "Rh", "Rh", "Rh", "Rh", "Rh", "Rh", "Rh", "Rh", "Rh", "Rh", "Rh", "Rh", "Rh", "Mo", "Mo", "Mo", "Mo", "Rh", "Rh", "Rh", "Rh"], "cartesian_positions_angstrom": [[-4.606, 9.115, -14.546], [-2.606, 13.122, -14.535], [-2.108, 8.078, -14.555], [0.361, 7.064, -14.548], [-1.605, 3.106, -14.489], [2.854, 6.132, -14.488], [-0.092, 12.115, -14.468], [0.952, 2.098, -14.445], [0.14, 9.608, -13.812], [-4.844, 11.752, -13.793], [-6.798, 7.597, -13.775], [0.608, 4.511, -13.756], [-4.379, 6.583, -13.713], [-2.414, 10.571, -13.721], [2.686, 8.606, -13.685], [-1.848, 5.628, -13.616], [-3.55, 8.498, -12.187], [1.462, 6.536, -12.205], [-5.658, 9.798, -12.159], [-1.54, 12.607, -12.131], [-2.804, 3.462, -12.103], [-1.119, 7.874, -12.102], [-3.981, 13.863, -11.86], [-0.234, 2.63, -11.807], [-7.728, 8.32, -11.705], [1.236, 8.844, -11.705], [-0.42, 5.125, -11.567], [-3.916, 11.457, -11.582], [-0.836, 10.398, -11.565], [-3.511, 5.719, -11.436], [-5.531, 7.23, -11.242], [-2.582, 9.885, -10.214], [2.352, 6.123, -10.018], [-6.517, 10.387, -9.968], [-1.68, 2.213, -9.872], [-2.489, 13.602, -9.891], [-1.841, 6.073, -9.724], [-5.954, 8.173, -8.819], [-1.932, 8.224, -8.571], [2.159, 8.11, -8.53], [-2.169, 11.624, -8.514], [1.967, 4.224, -8.476], [-2.052, 4.066, -8.333], [-4.01, 8.057, -7.215], [-7.866, 8.016, -7.159], [0.078, 8.082, -7.15], [-0.141, 12.018, -7.095], [-0.004, 4.062, -7.009], [-4.081, 12.001, -7.031], [0.033, 1.986, -5.684], [0.002, 6.092, -5.665], [0.01, 10.036, -5.665], [-4.043, 6.049, -5.726], [-4.039, 9.985, -5.664], [-4.0, 14.056, -5.684], [-6.02, 6.02, -4.257], [-6.02, 10.033, -4.257], [2.007, 6.02, -4.257], [-2.007, 2.007, -4.257], [-2.007, 6.02, -4.257], [-2.007, 10.033, -4.257], [-6.02, 8.027, -2.838], [-6.02, 12.04, -2.838], [2.007, 8.027, -2.838], [-2.007, 4.013, -2.838], [-2.007, 8.027, -2.838], [-2.007, 12.04, -2.838], [-4.013, 4.013, -1.419], [-4.013, 8.027, -1.419], [-4.013, 12.04, -1.419], [-8.027, 8.027, -1.419], [0.0, 4.013, -1.419], [0.0, 8.027, -1.419], [-4.013, 6.02, 0.0], [-4.013, 10.033, 0.0], [-4.013, 14.047, 0.0], [0.0, 2.007, 0.0], [0.0, 6.02, 0.0], [0.0, 10.033, 0.0], [-2.007, 2.007, 1.419], [-2.007, 6.02, 1.419], [-2.007, 10.033, 1.419], [-6.02, 6.02, 1.419], [-6.02, 10.033, 1.419], [2.007, 6.02, 1.419], [-2.007, 4.013, 2.838], [-2.007, 8.027, 2.838], [-2.007, 12.04, 2.838], [-6.02, 8.027, 2.838], [-6.02, 12.04, 2.838], [2.007, 8.027, 2.838], [-8.027, 8.027, 4.257], [0.0, 4.013, 4.257], [0.0, 8.027, 4.257], [-4.013, 4.013, 4.257], [-4.013, 8.027, 4.257], [-4.013, 12.04, 4.257], [0.033, 2.007, 5.708], [0.012, 6.015, 5.674], [0.076, 10.005, 5.682], [-4.139, 6.014, 5.658], [-4.029, 10.053, 5.667], [-4.051, 14.037, 5.694], [-1.978, 10.065, 7.01], [-2.086, 5.958, 7.003], [-5.988, 10.314, 7.134], [-6.092, 6.144, 7.182], [2.055, 9.811, 7.163], [1.989, 6.041, 7.171], [-2.458, 7.942, 8.421], [-1.552, 12.104, 8.442], [-5.813, 8.254, 8.514], [-0.175, 5.744, 8.576], [-2.124, 3.851, 8.554], [-5.733, 12.174, 8.719], [1.676, 7.925, 8.658], [-2.009, 9.985, 9.628], [0.353, 3.742, 9.926], [3.572, 8.164, 9.924], [-4.306, 10.782, 9.97], [0.268, 9.262, 10.024], [-3.958, 6.022, 10.202], [0.107, 11.712, 10.27], [-4.185, 8.356, 10.334], [-6.658, 9.5, 10.509], [-1.465, 2.359, 10.525], [-1.693, 7.272, 10.656], [-2.483, 12.556, 10.696], [-4.761, 13.487, 10.713], [0.623, 6.465, 10.753], [1.675, 8.398, 12.101], [-3.791, 15.39, 12.118], [-5.814, 11.45, 12.11], [-0.326, 4.446, 12.157], [-5.281, 6.504, 12.193], [-0.861, 9.4, 12.185], [-3.272, 10.424, 12.18], [-2.828, 5.334, 12.232], [-5.56, 8.95, 12.905], [-2.582, 2.874, 12.909], [-3.048, 7.916, 12.92], [-1.062, 11.941, 12.916], [-0.06, 1.886, 12.92], [1.951, 5.909, 12.918], [-3.529, 12.924, 13.052], [-0.619, 6.92, 13.069], [-4.59, 10.918, 14.486], [-6.578, 6.933, 14.512], [0.458, 8.92, 14.485], [-1.568, 4.887, 14.544], [-2.064, 9.927, 14.488], [-4.071, 5.907, 14.435], [2.975, 7.918, 14.406], [0.93, 3.898, 14.408], [-2.32, 12.438, 15.318], [-4.337, 8.401, 15.288], [-1.323, 2.365, 15.272], [0.682, 6.383, 15.299], [0.201, 11.44, 15.286], [-1.81, 7.412, 15.324], [-6.824, 9.448, 15.272], [-4.827, 13.452, 15.293], [-0.8, 9.432, 16.828], [-2.818, 5.406, 16.861], [-3.816, 15.456, 16.833], [-5.827, 11.437, 16.832], [-3.333, 10.408, 16.827], [-5.331, 6.403, 16.854], [1.695, 8.397, 16.826], [-0.318, 4.381, 16.846], [-1.057, 11.924, 17.65], [-3.081, 7.909, 17.653], [-0.059, 1.89, 17.645], [1.947, 5.906, 17.658], [-2.56, 2.886, 17.632], [-0.563, 6.909, 17.647], [-5.584, 8.92, 17.631], [-3.575, 12.932, 17.639], [-2.069, 9.908, 19.171], [-4.072, 5.902, 19.194], [2.947, 7.911, 19.177], [0.949, 3.902, 19.186], [0.446, 8.909, 19.168], [-1.56, 4.9, 19.183], [-6.583, 6.908, 19.178], [-4.58, 10.924, 19.169], [0.183, 11.408, 19.985], [-1.828, 7.39, 19.986], [-6.838, 9.411, 19.98], [-4.831, 13.421, 19.988], [-1.302, 2.404, 19.986], [0.691, 6.419, 19.988], [-4.317, 8.423, 19.986], [-2.314, 12.433, 19.97], [1.711, 8.44, 21.523], [-0.31, 4.414, 21.535], [-5.326, 6.416, 21.516], [-3.309, 10.427, 21.51], [-0.832, 9.397, 21.514], [-2.836, 5.37, 21.543], [-3.827, 15.43, 21.528], [-5.841, 11.407, 21.521], [-2.546, 2.897, 22.362], [-0.583, 6.893, 22.408], [-5.565, 8.909, 22.337], [-3.562, 12.949, 22.378], [-0.048, 1.9, 22.322], [1.922, 5.905, 22.3], [-3.074, 7.893, 22.34], [-1.081, 11.922, 22.294]]}}], "notes_on_the_results": {"notes": ["at hole barriers under 0.02 eV the Fermi level is inside r²SCAN's own valence band, whose holes may hold the barrier up", "in all of its cells the two crystals have mixed, so the interface isn't abrupt: the barrier there is that of the mixed layer found, and not of the contact's own crystal and face, and the interface energy includes the heat of that reaction, as far as this thin cell and short search let it go", "the search could add or remove atoms at the chemical potentials given, as if from a reservoir, and the interface energy includes what that gained; had the two crystals been their only source, with pure elements left over, the same cells would give 0.26 J/m², or less if those elements reacted in turn"]}, "run_times": ["structure search with the learned potential PET-MAD, 5 runs (159 to 226 atoms): 861 to 1,522 s each on 16 vCPUs (AMD EPYC).", "r²SCAN relaxation in our DFT code, 2 runs (210 to 226 atoms): 193 to 344 s each on 60 vCPUs (AMD EPYC).", "r²SCAN single point in our DFT code (226 atoms): 1,833 s on 60 vCPUs (Intel Xeon).", "r²SCAN single point in our DFT code (210 atoms): 389 s on 60 vCPUs (Intel Xeon)."]}